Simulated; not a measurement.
{"series": "CHCH2CH2C* → CCH2CH2C* + H*, on the clean faces of conductors", "what_changes": "the face", "about": "These values are gathered from the members' own records, and the series may have further members that aren't given here. A pair of members is compared in the methods that have both. The methods disagree on it if two put it in opposite orders, each by more than any stated margin, and it's otherwise too close to tell if one is within that margin. Signs are counted likewise. A percentage is null where the mean size is within the margin. Agreement between methods doesn't show that they're right.", "quantities": [{"quantity": "the reaction's energy, in eV", "methods_and_checks": ["Plane-wave PAW DFT. rev-vdW-DF2 made the structures and vibrations, from starts that learned potentials proposed, and r²SCAN+rVV10, optB88-vdW and RPBE are single points on those structures. optB88-vdW is close kin to rev-vdW-DF2, so their agreement shows little, and RPBE has no dispersion, so it binds large fragments too weakly. A star marks what is adsorbed. Each fragment is alone in its cell on a clean face, where a film that grows is crowded and rough. Energies are electronic, with no zero-point energy unless they say so. Against 9 binding energies of H, O and small molecules on Ru, Rh and Ir, derived from measurements, the mean absolute error was 0.33 eV (29% of the mean size) in rev-vdW-DF2, 0.49 (43%) in r²SCAN+rVV10, 0.33 (29%) in optB88-vdW and 0.29 (25%) in RPBE. In rev-vdW-DF2, all of them were too strong. RPBE's error is mostly that of NH₃ and two alkanes, which it binds too weakly or not at all. In rev-vdW-DF2, 7 differences between them of over 0.2 eV (0.61 on average) were 25% off, and 100% had the right sign. So rev-vdW-DF2 missed our pass mark (0.2 eV and 25%, with differences under 50% off and 85% right in sign). Trends between faces are barely tested. No measured case had a halogen, a precursor or a large ligand, or was on Mo or a compound."], "members": [{"member": "Ir(111)", "rev-vdW-DF2": -0.63, "r²SCAN+rVV10": -0.7, "optB88-vdW": -0.57, "RPBE": -0.59}, {"member": "Ir(211)", "rev-vdW-DF2": -0.5, "r²SCAN+rVV10": -0.64, "optB88-vdW": -0.43, "RPBE": -0.42}, {"member": "Ru(0001)", "rev-vdW-DF2": -0.45, "r²SCAN+rVV10": -0.48, "optB88-vdW": -0.43, "RPBE": -0.43}], "agreement": {"margin": 0.05, "all methods but RPBE": {"on_each_member's_sign": {"agree": 3, "disagree": 0}, "on_each_pair's_order": {"agree": 2, "disagree": 0, "too_close_to_tell": 1}}, "all methods": {"on_each_member's_sign": {"agree": 3, "disagree": 0}, "on_each_pair's_order": {"agree": 2, "disagree": 0, "too_close_to_tell": 1}}, "r²SCAN+rVV10 against rev-vdW-DF2": {"on_each_member's_sign": {"agree": 3, "disagree": 0}, "on_each_pair's_order": {"agree": 2, "disagree": 0, "too_close_to_tell": 1}, "mean_difference": -0.08, "mean_absolute_difference_as_percent_of_the_mean_size": 15.2, "mean_absolute_difference_in_changes_between_members_as_percent_of_their_mean_size": 61.1}, "optB88-vdW against rev-vdW-DF2": {"on_each_member's_sign": {"agree": 3, "disagree": 0}, "on_each_pair's_order": {"agree": 2, "disagree": 0, "too_close_to_tell": 1}, "mean_difference": 0.05, "mean_absolute_difference_as_percent_of_the_mean_size": 9.5, "mean_absolute_difference_in_changes_between_members_as_percent_of_their_mean_size": 27.8}, "RPBE against rev-vdW-DF2": {"on_each_member's_sign": {"agree": 3, "disagree": 0}, "on_each_pair's_order": {"agree": 2, "disagree": 0, "too_close_to_tell": 1}, "mean_difference": 0.0467, "mean_absolute_difference_as_percent_of_the_mean_size": 8.9, "mean_absolute_difference_in_changes_between_members_as_percent_of_their_mean_size": 33.3}}}, {"quantity": "the barrier, as the rise from the reactants to the highest of them, the top and the products, in eV", "methods_and_checks": ["Plane-wave PAW DFT. rev-vdW-DF2 made the structures and vibrations, from starts that learned potentials proposed, and r²SCAN+rVV10, optB88-vdW and RPBE are single points on those structures. optB88-vdW is close kin to rev-vdW-DF2, so their agreement shows little, and RPBE has no dispersion, so it binds large fragments too weakly. A star marks what is adsorbed. Each fragment is alone in its cell on a clean face, where a film that grows is crowded and rough. Energies are electronic, with no zero-point energy unless they say so. Against 15 barriers of small molecules on Ru, Rh, Ir and NiAl, derived from measurements (three are those of functionals that match molecular beams, one of them RPBE), the mean absolute error was 0.41 eV (46% of the mean size) in rev-vdW-DF2, 0.50 (55%) in r²SCAN+rVV10, 0.35 (39%) in optB88-vdW and 0.16 (18%) in RPBE. On average rev-vdW-DF2 put the 7 from the gas 0.56 eV (77%) too low, the 5 splittings on the surface 0.29 eV (31%) too low and the 3 recombinations 0.28 eV (22%) too high. In rev-vdW-DF2, 29 differences between them of over 0.2 eV (0.87 on average) were 58% off, and 86% had the right sign. So rev-vdW-DF2 missed our pass mark (0.2 eV and 25%, with differences under 50% off and 85% right in sign). RPBE met it. Trends between faces are barely tested. No measured case had a halogen, a precursor or a large ligand, or was on Mo or a silicide."], "members": [{"member": "Ir(111)", "note": "On a rigid slab the saddle has no imaginary mode, so its lowest one is left out of the rates.", "rev-vdW-DF2": 0.01, "r²SCAN+rVV10": 0.0, "optB88-vdW": 0.09, "RPBE": 0.05}, {"member": "Ir(211)", "rev-vdW-DF2": 0.33, "r²SCAN+rVV10": 0.25, "optB88-vdW": 0.39, "RPBE": 0.39}, {"member": "Ru(0001)", "rev-vdW-DF2": 0.11, "r²SCAN+rVV10": 0.11, "optB88-vdW": 0.13, "RPBE": 0.12}], "agreement": {"margin": 0.05, "all methods but RPBE": {"on_each_member's_sign": {"agree": 2, "disagree": 0, "too_close_to_tell": 1}, "on_each_pair's_order": {"agree": 2, "disagree": 0, "too_close_to_tell": 1}}, "all methods": {"on_each_member's_sign": {"agree": 2, "disagree": 0, "too_close_to_tell": 1}, "on_each_pair's_order": {"agree": 2, "disagree": 0, "too_close_to_tell": 1}}, "r²SCAN+rVV10 against rev-vdW-DF2": {"on_each_member's_sign": {"agree": 2, "disagree": 0, "too_close_to_tell": 1}, "on_each_pair's_order": {"agree": 3, "disagree": 0}, "mean_difference": -0.03, "mean_absolute_difference_as_percent_of_the_mean_size": 20.0, "mean_absolute_difference_in_changes_between_members_as_percent_of_their_mean_size": 25.0}, "optB88-vdW against rev-vdW-DF2": {"on_each_member's_sign": {"agree": 2, "disagree": 0, "too_close_to_tell": 1}, "on_each_pair's_order": {"agree": 2, "disagree": 0, "too_close_to_tell": 1}, "mean_difference": 0.0533, "mean_absolute_difference_as_percent_of_the_mean_size": 35.6, "mean_absolute_difference_in_changes_between_members_as_percent_of_their_mean_size": 18.8}, "RPBE against rev-vdW-DF2": {"on_each_member's_sign": {"agree": 2, "disagree": 0, "too_close_to_tell": 1}, "on_each_pair's_order": {"agree": 3, "disagree": 0}, "mean_difference": 0.0367, "mean_absolute_difference_as_percent_of_the_mean_size": 24.4, "mean_absolute_difference_in_changes_between_members_as_percent_of_their_mean_size": 15.6}}}]}